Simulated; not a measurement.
{"step": "N(CH3)2* → CH3NCH2* + H*", "face": "η₂-CuAl(001)", "about": "Part of a network of reactions for the thermal atomic layer deposition of CuAl on itself. The slab was cut from the crystal at rev-vdW-DF2's lattice (a = 12.064, b = 4.085, c = 6.914 Å), and is 11.3 Å thick, with its lowest 70% of atoms held and Al and Cu outermost. That cell is monoclinic, with β = 124.9°. In rev-vdW-DF2 it had the lowest surface energy of 43 endings of 6 low-index faces that aren't polar, each in its smallest cell, at chemical potentials midway between those of the film's equilibria with its two neighbouring solids. In rev-vdW-DF2's tests of this slab with Cl, CO and an adatom, a finer k-mesh than the energies' moved an energy of adsorption by up to 0.02 eV (1.6%), a wider cell (where the site was the same) by 0.01 eV (1.1%), and more held layers by 0.05 eV (3.6%), where the percentages are of those energies' mean size. The film is taken to be this form of the crystal, though it may grow in another, or be amorphous.", "method": "Plane-wave PAW DFT in our DFT code. rev-vdW-DF2 made the structures and vibrations, from starts that learned potentials proposed, and r²SCAN+rVV10, optB88-vdW and RPBE are single points on those structures. optB88-vdW is close kin to rev-vdW-DF2, so their agreement shows little, and RPBE has no dispersion, so it binds large fragments too weakly. A star marks what is adsorbed. Each fragment is alone in its cell on a clean face, where a film that grows is crowded and rough. Energies are electronic, with no zero-point energy unless they say so. The slab is Al60Cu55, with its lowest 80 atoms held, in a cell of 1.23 nm² by 27.5 Å, with a dipole correction. Its k-mesh is 2×2 shifted for structures and 3×3 shifted for energies, which are extrapolated from a Gaussian smearing of 0.2 eV. Each energy had a search for lower electronic states. rev-vdW-DF2's also tested for a magnet, and the other methods have spin only where it found one. Wavenumbers are with the slab held still, so by the reduced mass the stretch of a bond to one of its atoms is too low, by up to about half where that atom is much the lighter. Reactants and products are each at their lowest found, and apart, from runs that aren't among those timed here. Atoms count as bonded within 1.22 times the sum of their covalent radii plus 0.1 Å, and hollows of different stacking aren't told apart.", "search": "The learned potential PET-MAD began 18 scans and 40 guesses with the bonds half made, and refined the lowest, which it also tried at 24 other places. Another learned potential climbed from 32 copies of the lowest tops. DFT tried 4 of the lowest paths, and a lower one may exist. Moves between sites and conformers are taken to be faster than the step. One calculator jumped between all these structures, which is the likely cause of any warning on its trajectory's energy.", "known_errors": ["Against 15 barriers of small molecules on Ru, Rh, Ir and NiAl, derived from measurements (three are those of functionals that match molecular beams, one of them RPBE), the mean absolute error was 0.41 eV (46% of the mean size) in rev-vdW-DF2, 0.50 (55%) in r²SCAN+rVV10, 0.35 (39%) in optB88-vdW and 0.16 (18%) in RPBE. On average rev-vdW-DF2 put the 7 from the gas 0.56 eV (77%) too low, the 5 splittings on the surface 0.29 eV (31%) too low and the 3 recombinations 0.28 eV (22%) too high. In rev-vdW-DF2, 29 differences between them of over 0.2 eV (0.87 on average) were 58% off, and 86% had the right sign. So rev-vdW-DF2 missed our pass mark (0.2 eV and 25%, with differences under 50% off and 85% right in sign). RPBE met it. Trends between faces are barely tested. No measured case had a halogen, a precursor or a large ligand, or was on Mo or a silicide.", "A random 162 steps were searched again on PET-MAD alone, about three times as hard and from another seed. In rev-vdW-DF2 its top was over 0.1 eV lower (about 14% of a typical barrier) in 24, and that much higher in 11. Only 10 of the lower ones were converged saddles that lead to the products, and those were at most 0.5 eV lower.", "As a test of the program alone, VASP made r²SCAN+rVV10 single points on the same structures for 1099 steps of smaller fragments without spin. Its barriers differed from our DFT code's by a mean 0.004 eV (0.6% of their mean size), and by at most 0.03."], "outcome": "The top is a saddle that was converged on DFT's forces, with a negative curvature along its mode. DFT relaxations from its two sides gave the structures before and after it. Those could stop at 0.05 eV/Å, so either may be a shelf and no true minimum.", "top_above_the_reactants_eV": {"rev-vdW-DF2": 0.82, "r²SCAN+rVV10": 0.82, "optB88-vdW": 0.81, "RPBE": 0.82, "range": "0.01 eV, 1% of their mean size (0.01 eV without RPBE)"}, "reaction_energy_eV": {"rev-vdW-DF2": 0.13, "r²SCAN+rVV10": 0.24, "optB88-vdW": 0.02, "RPBE": 0.24, "range": "0.22 eV, 140% of their mean size (0.22 eV without RPBE)", "signs": "too near zero to tell"}, "rates": {"about": "By transition-state theory, at kT/h over the highest in free energy of the top and the two sides, with no tunnelling, diffusion or count of equivalent paths. Where two fragments meet, a constant is per site, and is to be multiplied by both coverages. The adsorbate's atoms vibrate harmonically on a rigid slab, with imaginary modes and those under 50 cm⁻¹ raised to that, which understates the entropy of what is loosely bound.", "°C": [200, 300, 400], "forward": {"rev-vdW-DF2_zero_point_change_to_the_top_eV": -0.14, "rev-vdW-DF2_prefactor_over_the_top_at_300_°C_per_s": "8.1e+12", "log10_rate_constant_per_s": {"rev-vdW-DF2": [5.5, 6.9, 7.8], "r²SCAN+rVV10": [5.6, 6.9, 7.9], "optB88-vdW": [5.7, 7.0, 7.9], "RPBE": [5.6, 6.9, 7.9], "range": [0.2, 0.1, 0.1], "range_without_RPBE": [0.2, 0.1, 0.1]}}, "backward": {"rev-vdW-DF2_zero_point_change_to_the_top_eV": 0.01, "rev-vdW-DF2_prefactor_over_the_top_at_300_°C_per_s": "2.1e+13", "log10_rate_constant_per_s": {"rev-vdW-DF2": [5.7, 7.1, 8.0], "r²SCAN+rVV10": [7.0, 8.2, 9.0], "optB88-vdW": [4.7, 6.3, 7.3], "RPBE": [7.0, 8.1, 8.9], "range": [2.3, 1.9, 1.7], "range_without_RPBE": [2.3, 1.9, 1.7]}}}, "in_rev-vdW-DF2": {"apart": {"N(CH3)2*": "N to 2 Al", "CH3NCH2*": "C to 1 Al; N to 2 Al", "H*": "H to 1 Al"}, "along_the_path": {"before": {"eV_against_the_top_on_the_structures_mesh": -0.55, "parting_C1–H3_Å": 1.11, "bonded": "N to 1 Al"}, "top": {"eV_against_the_top_on_the_structures_mesh": 0.0, "parting_C1–H3_Å": 1.97, "bonded": "H to 1 Al; N to 1 Al"}, "after": {"eV_against_the_top_on_the_structures_mesh": 0.0, "parting_C1–H3_Å": 2.24, "bonded": "H to 1 Al; N to 1 Al"}}, "at_the_top": {"bonds_to_the_slab_Å": {"H3–Al(s)": [1.66], "N5–Al(s)": [1.98]}, "own_bonds_Å": {"C1–H2": 1.09, "C1–H4": 1.1, "C1–N5": 1.3, "N5–C6": 1.47, "C6–H7": 1.1, "C6–H8": 1.1, "C6–H9": 1.1}, "bader_charge_e": -0.88, "bader_charges_e": {"C1": 0.61, "H2": 0.06, "H3": -0.61, "H4": 0.05, "N5": -1.36, "C6": 0.31, "H7": 0.01, "H8": 0.02, "H9": 0.03}, "work_function_eV": {"clean": 4.09, "with_it": 3.56}, "largest_move_of_a_slab_atom_Å": 0.39, "wavenumbers_cm-1": "77i 89 117 132 213 233 309 414 537 628 756 928 1007 1077 1098 1218 1368 1396 1418 1436 1480 1575 2919 2978 2986 3014 3084", "structure_Å": "C1 0.00 0.00 2.53; H2 0.00 -0.92 1.95; H3 -1.82 0.11 1.80; H4 -0.37 -0.03 3.56; N5 0.67 1.03 2.10; C6 0.75 2.20 2.98; H7 0.55 1.91 4.02; H8 1.75 2.64 2.91; H9 0.02 2.96 2.67; Al(s) -2.26 -0.29 0.24; Al(s) 1.08 1.27 0.17"}}, "run_times": ["a search for a fragment's poses with the learned potential PET-MAD (124 atoms): 1,094 s on 16 vCPUs (Intel Xeon).", "a search for a step's saddles with the learned potential PET-MAD (124 atoms): 1,661 s on 16 vCPUs (AMD EPYC).", "rev-vdW-DF2 search for a saddle and its ends in our DFT code, with the learned potential PET-MAD choosing the steps, 2 runs (124 atoms): 1,232 to 3,059 s each on 16 vCPUs (Intel Xeon).", "rev-vdW-DF2 relaxation of a slab in our DFT code (115 atoms): 109 s on 16 vCPUs (Intel Xeon).", "rev-vdW-DF2 single point on a slab in our DFT code, with a search for lower electronic states, 3 runs (115 to 124 atoms): 61 to 696 s each on 16 vCPUs (Intel Xeon).", "r²SCAN+rVV10 single point on a slab in our DFT code, with a search for lower electronic states, 2 runs (115 to 124 atoms): 171 to 297 s each on 16 vCPUs (AMD EPYC).", "optB88-vdW single point on a slab in our DFT code, with a search for lower electronic states, 2 runs (115 to 124 atoms): 79 to 266 s each on 16 vCPUs (AMD EPYC, Intel Xeon).", "RPBE single point on a slab in our DFT code, with a search for lower electronic states, 2 runs (115 to 124 atoms): 43 to 118 s each on 16 vCPUs (AMD EPYC, Intel Xeon).", "searches for saddles and their ends with a learned potential, and not DFT (124 atoms): 32 s on one shared H100.", "rev-vdW-DF2 force constants of an adsorbate by finite differences in our DFT code, 2 runs (124 atoms): 670 to 1,284 s each on 16 vCPUs (AMD EPYC, Intel Xeon)."]}